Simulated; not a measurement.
{"formula": "Cs6MoP4", "space_group": "P6_3mc", "property": "spin–orbit splittings at the band edges", "method": {"name": "r²SCAN with spin–orbit coupling", "program": "dft", "known_error": "In our tests on 11 semiconductors with no atom heavier than tellurium, r²SCAN's split-off energies were typically 5% under the measured ones (in Carrier and Wei, arXiv:cond-mat/0403409), while its gaps are usually too narrow, and its spin splittings have had only one test against measurement (Sakano et al., arXiv:1205.3005)."}, "notes": ["The bands, and so the gap, were made self-consistent with spin–orbit coupling, with no atom moved."], "caution": "The crystal's structure or ground state is in some doubt; see the notes after the results.", "values": {"r²SCAN_gap_without_the_coupling_eV": 0.69, "r²SCAN_gap_with_the_coupling_eV": 0.69, "valence_top_at": "Γ", "conduction_bottom_at": "K", "valence_spin_splitting_meV": 0, "valence_spin_splitting_coefficient_α_eV_Å": "under 0.05", "conduction_spin_splitting_meV": 0}, "structure": {"cell": {"a": 10.652, "c": 8.662}, "sites": [["Cs", "6c", 0.1455, 0.8545, 0], ["Cs", "6c", 0.4626, 0.5374, 0.3096], ["Mo", "2b", "1/3", "2/3", 0.7095], ["P", "2b", "1/3", "2/3", 0.9752], ["P", "6c", 0.214, 0.786, 0.6258]], "relaxed_in": "r²SCAN+rVV10", "starting_structure": "a calculated one from the Alexandria database"}, "ground_state": {"method": "r²SCAN+rVV10", "program": "dft", "energy_above_hull_meV_per_atom": 0, "magnetic_order": "none"}, "notes_on_the_results": {"notes": ["Without the coupling, neither edge is a threefold level that lies clear of the other bands, so no split-off energy is given.", "Spins at the valence edge: the band's two branches lie within 1 meV of each other. Near Γ they have no splitting that is linear in k, or one with a coefficient under 0.05 eV Å. The fit gives about 0.006, which is too small to be resolved here.", "Spins at the conduction edge: the band's two branches lie within 1 meV of each other. The edge is a valley away from the k-points at which time reversal makes them meet, so it has no linear coefficient.", "The remaining notes are on the crystal's structure and ground state.", "At its size, the gap in r²SCAN+rVV10 is typically 20 to 40% too narrow, by our tests, and can be under half the real one."]}, "run_times": {"this_property": ["r²SCAN single point, 2 runs (22 atoms): 30 s (3×3×3 k-mesh) and 93 s (80 k-points) on 4 vCPUs (Intel Xeon).", "r²SCAN single point with band energies, 2 runs (22 atoms, 36 k-points): 19 s (bands at 44 k-points) and 36 s (bands at 26 k-points) on 16 vCPUs.", "r²SCAN+SOC single point with band energies (22 atoms, 36 k-points, with a search for the band edges over many further k-points): 1.8 min on 16 vCPUs (Intel Xeon).", "Together these used 51 vCPU-minutes."]}}